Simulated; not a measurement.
{"formula": "Ni6Zn5Ge", "space_group": "Immm", "property": "relaxed structure and formation energy", "method": {"name": "r²SCAN", "program": "dft", "known_error": "On alloys and other crystals with few anions or none in our tests, it missed measured formation enthalpies by 0.05 eV per atom and volumes by 1.5% on average. Its competing phases and elements may have used any of our builds. Put on one zero, their energies agreed within 0.13 meV per atom in nine of ten, but about one magnetic run in fifty ended in another state."}, "notes": ["A learned potential took the relaxation's first steps, and DFT finished it. No distortion of lower symmetry was looked for, except any that an order of spins or orbitals brings, so the crystal may be unstable against one.", "The hull is built from a list of measured and predicted phases of these elements, in the same method. Most of those were relaxed by a learned potential and then loosely by DFT, which in a few left the potential's cell as it was.", "In our tests the cohesive energies of 22 transition metals missed by 0.4 eV per atom on average, and a compound carries its elements' errors in proportion.", "The states at the Fermi level are averaged over about 0.1 eV.", "A label such as Ni1 counts that element's sites, in the structure's order.", "The formation energy is relative to ferromagnetic fcc Ni, hcp Zn and diamond Ge."], "values": {"formation_energy_eV_per_atom": -0.258, "energy_above_hull_meV_per_atom": 0, "cohesive_energy_eV_per_atom": 3.52, "band_gap_eV": 0.0, "states_at_fermi_level_per_eV_per_atom": 0.38, "unenhanced_sommerfeld_coefficient_mJ_per_K2_per_mol_of_atoms": 0.89, "density_g_per_cm3": 8.92, "volume_Å3_per_atom": 11.66, "magnetic_order": "none", "dimensions_of_bonding": 3, "is_polar": false, "nearest_neighbours_Å": {"Ni–Ge": 2.43, "Ni–Zn": 2.46}, "neighbours": {"Ni1": "2 Ge at 2.43 Å, 6 Zn (4 at 2.52 and 2 at 2.58 Å) and 4 Ni at 2.65 Å", "Ni2": "1 Ge at 2.43 Å, 7 Zn at 2.46 to 2.54 Å and 4 Ni (2 at 2.65 and 2 at 2.73 Å) [cuboctahedron]", "Zn1": "8 Ni (4 at 2.51 and 4 at 2.58 Å) and 4 Zn at 2.63 Å [cuboctahedron]", "Zn2": "8 Ni (2 at 2.52, 2 at 2.53 and 4 at 2.54 Å) and 4 Zn at 2.63 Å [cuboctahedron]", "Zn3": "8 Ni (2 at 2.46, 4 at 2.47 and 2 at 2.52 Å), 2 Zn at 2.63 Å and 2 Ge at 2.77 Å [cuboctahedron]", "Ge": "8 Ni at 2.43 Å and 4 Zn at 2.77 Å [distorted cuboctahedron]"}, "shortest_distances_of_other_pairs_Å": {"Ge–Ge": 3.79}, "lowest_mixture_of_other_formulas": [{"formula": "NiZn", "space_group": "P4/mmm", "share_of_atoms": 0.833, "formation_energy_eV_per_atom": -0.254, "structure_is_from": "the Materials Project"}, {"formula": "NiGe", "space_group": "Pnma", "share_of_atoms": 0.167, "formation_energy_eV_per_atom": -0.263, "structure_is_from": "the Materials Project"}], "energy_above_that_mixture_meV_per_atom": -2}, "structure": {"cell": {"a": 3.793, "b": 6.516, "c": 11.326}, "sites": [["Ni", "4g", 0, 0.2673, 0], ["Ni", "8l", 0, 0.2411, 0.3363], ["Zn", "2b", 0, 0.5, 0.5], ["Zn", "4i", 0, 0, 0.1611], ["Zn", "4j", 0.5, 0, 0.3218], ["Ge", "2c", 0.5, 0.5, 0]], "relaxed_in": "r²SCAN", "before_relaxation": {"source": "a guess, made by putting other elements into another crystal's structure, and relaxing or resizing it with learned potentials", "space_group": "Immm", "cell": {"a": 3.797, "b": 6.53, "c": 11.326}, "sites": [["Ni", "4g", 0, 0.2692, 0], ["Ni", "8l", 0, 0.2404, 0.3365], ["Zn", "2b", 0, 0.5, 0.5], ["Zn", "4i", 0, 0, 0.1606], ["Zn", "4j", 0.5, 0, 0.3208], ["Ge", "2c", 0.5, 0.5, 0]]}}, "notes_on_the_results": {"notes": ["Another structure of this formula, one from Alexandria in space group Cmmm, lies 11 meV per atom above the crystal.", "The relaxed crystal is itself among the listed phases, one built by analogy with a form of Ni₆Zn₅Si.", "No lower state came from starting with parallel spins."]}, "run_times": {"relaxation_and_ground_state": ["The learned potential PET-OMat, first guess at the structure, which DFT may not use (12 atoms): 12 s on 4 vCPUs (AMD EPYC).", "r²SCAN single point, 5 runs (12 atoms): from 13 s (240 k-points, light settings) to 32 s (648 k-points) on 4 vCPUs, summing to 1.9 min.", "r²SCAN relaxation, 2 runs (12 atoms, 6 steps): 11 s (300 k-points) and 17 s (648 k-points) on 16 vCPUs (AMD EPYC).", "r²SCAN single point with band energies (12 atoms, 324 k-points, bands at 249 k-points): 16 s on 16 vCPUs (AMD EPYC).", "Together these used 20 vCPU-minutes."]}}